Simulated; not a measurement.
{"formula": "La2O2(SO4)", "space_group": "C2/c", "property": "relaxed structure and ground state", "method": {"name": "r²SCAN+D4", "program": "dft", "in_general": "The crystal is relaxed with density functional theory in a plane-wave PAW code, using r²SCAN+D4, with spin. That is r²SCAN, a meta-GGA functional, with the D4 correction for dispersion forces. DFT starts from a learned potential's guess (PET-MAD or PET-OMat) where that lies near the starting structure, and from the starting structure too where the guess goes far. A few collinear magnetic orders are tried wherever a moment survives, and the relaxation keeps the starting symmetry unless such an order lowers it. All this is at 0 K, for perfectly ordered crystals, without zero-point energy, spin–orbit coupling or a Hubbard U. D4 adds an attraction between pairs of atoms, whose strength goes by their elements, their numbers of neighbours and their estimated charges, and a term for triples. For many elements the pairs' strength can change abruptly with the number of neighbours, which put steps of up to 40 meV per atom in the energies of their measured crystals as we scaled the cells. Such steps turned up with Be, Na, Mg, K, Ca, Cr, Mn, Fe, Co, Ni, Rb, Sr, Tc, Ru, Pd, In, Sn, Cs, Ba, Eu, Re, Os, Tl and Pb, though seldom with some of them. Smaller ones, of up to about 7 meV per atom, also turned up with some of the other elements, most often Mo and W."}, "values": {"volume_Å3_per_atom": 13.64, "density_g_per_cm3": 5.49, "formation_energy_eV_per_atom": -3.014, "band_gap_eV": 5.31, "least_direct_gap_eV": 5.51, "magnetic_order": "none"}, "structure": {"cell": {"a": 14.37, "b": 4.274, "c": 8.36, "beta": 107.03}, "sites": [["La", "8f", 0.1671, 0.006, 0.0836], ["S", "4e", 0, 0.4427, 0.25], ["O", "8f", 0.0011, 0.2388, 0.3946], ["O", "8f", 0.089, 0.3645, 0.793], ["O", "8f", 0.2472, 0.4868, 0.6236]], "relaxed_in": "r²SCAN+D4", "starting_structure": "a calculated one from the Materials Project", "before_relaxation": {"space_group": "C2/c", "cell": {"a": 14.371, "b": 4.28, "c": 8.373, "beta": 107.07}, "sites": [["La", "8f", 0.1673, 0.0059, 0.0836], ["S", "4e", 0, 0.442, 0.25], ["O", "8f", 0.0009, 0.2387, 0.3939], ["O", "8f", 0.0887, 0.3661, 0.7932], ["O", "8f", 0.2473, 0.4868, 0.6236]]}}, "notes_on_the_results": {"notes": ["Relaxed La₂O₂(SO₄): space group C2/c, 18 atoms in the primitive cell, 13.64 Å³ per atom, 5.49 g/cm³", "Neighbours: La has 8 O at 2.38 to 2.83 Å [1 more O at 3.40 Å]. S has 4 O (2 at 1.47 and 2 at 1.49 Å). O1 has 1 S at 1.49 Å and 2 La at 2.66 and 2.67 Å. O2 has 1 S at 1.47 Å and 2 La at 2.81 and 2.83 Å. O3 has 4 La (1 at 2.38, 2 at 2.40 and 1 at 2.43 Å). The shortest La–La distance is 3.73 Å.", "Formation energy: −3.014 eV per atom, from double hcp La (space group P6_3/mmc), orthorhombic S₈ (space group Fddd) and O₂ molecules.", "Magnetism: no moments survive from a start with parallel spins.", "Band gap (r²SCAN+D4): 5.31 eV, indirect, from a point near k = (0.55, 0.3, −0.4) to Γ. The least direct gap is 5.51 eV, at Γ. Here k is in the reciprocal axes of the conventional cell."]}, "run_times": {"this_calculation": ["r²SCAN+D4 single point (18 atoms, 36 k-points, spin-polarised): 11 s on 4 vCPUs (AMD EPYC).", "r²SCAN+D4 single point (18 atoms, 200 k-points): 9 s on 16 vCPUs (AMD EPYC).", "r²SCAN+D4 relaxation (18 atoms, 36 k-points, 7 steps): 7 s on 16 vCPUs (AMD EPYC).", "r²SCAN+D4 single point with band energies (18 atoms, 36 k-points, bands at 99 k-points): 7 s on 16 vCPUs (AMD EPYC).", "r²SCAN+D4 single point with band energies (18 atoms, 36 k-points, bands at 20 k-points): 21 s on 4 vCPUs (Intel Xeon).", "Together these used 8.3 vCPU-minutes."]}}